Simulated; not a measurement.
{"formula": "Co2VGa", "space_group": "Fm-3m", "property": "relaxed structure and ground state", "method": {"name": "PBEsol", "program": "dft", "in_general": "The crystal is relaxed with density functional theory in a plane-wave PAW code, using PBEsol, a GGA functional, with spin. DFT starts from a learned potential's guess (PET-MAD or PET-OMat) where that lies near the starting structure, and from the starting structure too where the guess goes far. A few collinear magnetic orders are tried wherever a moment survives, and the relaxation keeps the starting symmetry unless such an order lowers it. All this is at 0 K, for perfectly ordered crystals, without zero-point energy, spin–orbit coupling, a Hubbard U or long-range dispersion forces."}, "values": {"volume_Å3_per_atom": 11.48, "density_g_per_cm3": 8.63, "formation_energy_eV_per_atom": -0.337, "band_gap_eV": 0.0, "magnetic_order": "ferromagnetic", "net_spin_moment_μB_per_formula_unit": 2.0, "largest_atomic_spin_moment_μB": 0.91}, "structure": {"cell": {"a": 5.684}, "sites": [["Co", "8c", 0.25, 0.25, 0.25], ["V", "4a", 0, 0, 0], ["Ga", "4b", 0.5, 0.5, 0.5]], "relaxed_in": "PBEsol", "starting_structure": "a measured one from the Crystallography Open Database", "before_relaxation": {"space_group": "Fm-3m", "cell": {"a": 5.782}, "sites": [["Co", "8c", 0.25, 0.25, 0.25], ["V", "4a", 0, 0, 0], ["Ga", "4b", 0.5, 0.5, 0.5]]}}, "measured": ["Measured at an unlisted temperature: a = 5.782 Å (Dopovidi Akademii Nauk Ukrains'koi RSR, page 1329, 1962; COD 1524871). The relaxed volume is 5.0% smaller."], "notes_on_the_results": {"notes": ["Relaxed Co₂VGa: space group Fm-3m, 4 atoms in the primitive cell, 11.48 Å³ per atom, 8.63 g/cm³", "Neighbours: Co has 4 V at 2.46 Å, 4 Ga at 2.46 Å and 6 Co at 2.84 Å. V has 8 Co at 2.46 Å and 6 Ga at 2.84 Å. Ga has 8 Co at 2.46 Å and 6 V at 2.84 Å.", "Formation energy: −0.337 eV per atom, from ferromagnetic hcp Co (space group P6_3/mmc), bcc V (space group Im-3m) and α-Ga (space group Cmce).", "Magnetism: ferromagnetic, with a net moment of 2.00 μB per formula unit (μ₀M = 0.507 T). The moments within atomic spheres, whose radii are about 0.4 of each atom's shortest bond and so grow with it, are Co 0.91, V 0.22 μB.", "This is the lowest state found from eight collinear starts. On the structure relaxed from parallel spins, rougher runs with fewer k-points give the states these energies in meV per Co, by the share of Co–Co pairs that are opposed: parallel, 0; 1/6 at 2.84 Å, +42; half at 2.84 Å (0.7 μB on Co), +64; 2/3 at 2.84 Å (0.7 μB on Co), +65. With each relaxed and with the full k-points, the best other state of short period lies 61 meV per Co higher. An order that turns over less often, as with two layers up and two down, or unevenly, as with one spin in four, lies closer to parallel spins, at +42 meV per Co in the rougher runs, but isn't counted as the best other state. The list leaves out further states, from +68 up.", "Band gap (PBEsol): none, so it is a metal. The density of states at the Fermi level, averaged over about 0.1 eV, is 0.44 per eV per atom. Its spin polarisation is 96%, in favour of the majority spin. It is on the verge of being a half-metal, and isn't counted as one: the minority spin has a gap of 0.16 eV, with the Fermi level within 0.05 eV of its upper edge."]}, "run_times": {"this_calculation": ["PBEsol single point, 10 runs: from 5 s (4 atoms, 6×6×6 k-mesh, spin-polarised) to 23 s (16 atoms, 216 k-points, spin-polarised, light settings) on 4 vCPUs (Intel Xeon), summing to 1.7 min.", "PBEsol relaxation, 7 runs: from 5 s (4 atoms, 9×9×9 k-mesh, 4 steps) to 30 s (8 atoms, 392 k-points, spin-polarised, 9 steps) on 4 vCPUs (Intel Xeon), summing to 2.1 min.", "PBEsol single point, 2 runs (4 atoms, 9×9×9 k-mesh, spin-polarised, light settings): 10 to 16 s each on 4 vCPUs (Intel Xeon).", "PBEsol single point with band energies, 2 runs (4 atoms, 17×17×17 k-mesh, spin-polarised): 7 s (bands at 5 k-points) and 10 s (bands at 145 k-points) on 4 vCPUs (Intel Xeon).", "Together these used 18 vCPU-minutes."]}}